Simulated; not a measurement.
{"title": "First ligand exchange, on hydroxylated β-Ga₂O₃(010), with 5.8 terminal OH and 5.8 bridging OH per nm²: In(acac)₃ binds at O–H and loses acac as Hacac", "sort": "first ligand exchange", "process": "Steps of this sort occur in a precursor's half-cycle of atomic layer deposition. These molecules and this surface are one of many combinations that were calculated for comparison, and need not be a working process.", "equation": "O–H* + In(acac)₃ → O–In(acac)₂* + Hacac", "notation": "A star marks what is bound to the surface. acac is acetylacetonato.", "surface": "hydroxylated β-Ga₂O₃(010), with 5.8 terminal OH and 5.8 bridging OH per nm²", "molecules": ["In(acac)₃, tris(acetylacetonato)indium", "Hacac, acetylacetone (enol)"], "series": [{"series": "on several surfaces: In(acac)₃ binds at X–H and loses acac as Hacac", "what_changes": "the surface", "here": "hydroxylated β-Ga₂O₃(010), with 5.8 terminal OH and 5.8 bridging OH per nm²"}, {"series": "on hydroxylated β-Ga₂O₃(010), with 5.8 terminal OH and 5.8 bridging OH per nm²: M(acac)₃ binds at O–H and loses acac as Hacac", "what_changes": "the central atom M", "here": "In"}, {"series": "on hydroxylated β-Ga₂O₃(010), with 5.8 terminal OH and 5.8 bridging OH per nm²: InL₃ binds at O–H and loses L as HL", "what_changes": "the ligand L", "here": "acac"}], "method": {"slab": "The slab was cut from the bulk crystal, with 6 planes, of which the lowest 2 are held. Water was split on it, at places that were sought with the learned potential PET-MAD and ranked in r²SCAN+rVV10. Its back has the same ending, which is held too. The cell has r²SCAN+rVV10's own lattice constants. For this record DFT relaxed all but the 64 held atoms of the slab's 168 (Ga₄₈H₃₂O₈₈), in a periodic cell of 11.59 by 12.21 Å at 104° (1.37 nm²) that is 30 Å high.", "dft": "Plane-wave PAW DFT in our DFT code, with a cutoff of 540 eV (around which the plane waves fade out), the Γ point alone, Gaussian smearing of 0.01 eV and a dipole correction. Each gas is one molecule in a box, at the same cutoff. Structures were converged on r²SCAN+rVV10's own forces, to 0.03 eV/Å unless a doubt says otherwise, by our optimiser, in which a learned potential only chooses the next point. Each energy is then a single point with a search for lower electronic states, magnetic ones included. The values in HSE06-D3(BJ), rev-vdW-DF2, RPBE and ωB97M-V are such single points on r²SCAN+rVV10's structures, and not those methods' own minima or saddles. RPBE has no dispersion term, so can put a state that dispersion binds, as it does a large adsorbed molecule, far too high.", "search": "Paths were searched with the potential PET-MAD (PET-MAD-S 1.6, learned from r²SCAN without spin), with D3(BJ) added. From 32 choices of reacting atoms it relaxed 278 poses with the bonds half made, tried to climb from 37 of them to saddles, and drove the bonds from 20 other starts, and found 22 paths, repeats included. The choices were of these sorts: at an OH bonded to one Ga, with that group's own hydrogen; at an OH bonded to one Ga, with the proton of a neighbour, an OH bonded to one Ga; at an OH bonded to one Ga, with the proton of a neighbour, an OH bonded to two Ga; at an OH bonded to two Ga, with that group's own hydrogen, from a start that also touches an OH bonded to one Ga; at an OH bonded to one Ga, with that group's own hydrogen, from a start that also touches an OH bonded to two Ga. A second learned potential made 192 further searches for saddles and relaxed 200 poses of the adsorbed gas. 3 of the lowest paths were then tried in DFT. Each saddle has a negative curvature in DFT, and was followed down on both sides. A lower path, or another reaction altogether, may exist. Any barrier between the gas and the path's start wasn't searched for in DFT.", "zero_point_terms": "They are harmonic, from the vibrations of 16 atoms at and around the reacting bonds, with all the others held. Each is for r²SCAN+rVV10's own states, and needn't suit a method whose value is between others. None is given for a value whose free molecule isn't wholly among those atoms. ", "warnings": "The optimiser's points go through the program's interface for dynamics, which can warn of a trajectory's energy whenever the search jumps to an unrelated structure. A real change of electronic state at a given structure shows against its single point, and is then listed as a doubt."}, "known_errors": ["This sort of step missed our check against measurements. Against 4 measured apparent activation energies, of silanes with silica's OH and of water with Al–CH₃, with zero-point terms added, r²SCAN+rVV10 was off by 0.27 eV on average (31% of their mean size), and too low in 2. On the same structures the error was 0.26 eV (30%) in HSE06-D3(BJ), 0.28 eV (33%) in rev-vdW-DF2, 0.48 eV (56%) in RPBE. Of 5 differences over 0.3 eV between those cases, r²SCAN+rVV10 had the right sign in 3, and was off by 0.45 eV (55%) on average. One reference was measured in supercritical CO₂, and one is our slope through two measured rates. No barrier of a metal precursor, or on a nitride, was checked. As a rough test of energies, one molecule's ligand exchanges in r²SCAN+rVV10 released this share of a whole cycle's measured heat, which includes the film's condensation: 72% for Al₂O₃.", "In 97 random steps of this kind, searched with one potential, a second search with twice the tries found a path more than 0.1 eV lower, or one with no barrier, in 16, where barriers averaged 0.9 eV. Three slower ones hadn't ended, and neither search can find a mechanism that wasn't among its routes.", "On our structures, mostly of non-metals, VASP's single points repeated 133 of r²SCAN+rVV10's barriers to 0.008 eV on average (1% of their mean size), and 159 reaction energies to 0.012 eV (1%). A finer k-mesh moved such values by under 0.01 eV on average (under 1%), and by 0.17 eV at most.", "Energies are electronic ones, extrapolated to no smearing, with no zero-point, thermal or entropy terms and no spin–orbit coupling. They hold for this slab and coverage, and the slab's size wasn't varied for this case."], "doubts": ["Some of these results are doubtful; see the notes after them."], "reacting_bonds": {"site_and_mechanism": "at an OH bonded to one Ga, with the proton of a neighbour, an OH bonded to two Ga", "bonds_to_form": ["H145–O172", "In169–O160"], "bonds_to_break": ["O134–H145"], "bonds_free_to_break_or_stay": ["In169–O172", "In169–O176"]}, "outcome": "Two saddles were found on the path. The path's largest rise is from intermediate 1 to the products apart.", "values": [{"quantity": "barrier", "definition": "The energy of saddle 2 less that of intermediate 1. It's the path's largest rise from a minimum to a later saddle.", "eV": {"r²SCAN+rVV10": 0.65, "HSE06-D3(BJ)": 0.68, "rev-vdW-DF2": 0.55, "RPBE": 0.67, "ωB97M-V": 0.7}, "agreement": "The slab's 4 methods with dispersion span 0.15 eV, or 23% of r²SCAN+rVV10's value.", "zero_point_term_to_add_eV": {"r²SCAN+rVV10": -0.07}}, {"quantity": "saddle's energy from the gas", "definition": "The energy of saddle 1 less that of the reactants apart. It's negative where the saddle lies below the gas's level. In RPBE, another of the path's saddles or minima gives a larger value, which is the one given.", "eV": {"r²SCAN+rVV10": -1.41, "HSE06-D3(BJ)": -1.29, "rev-vdW-DF2": -0.94, "RPBE": 2.09, "ωB97M-V": -1.52}, "agreement": "The slab's 4 methods with dispersion agree on the sign, and span 0.58 eV, or 41% of r²SCAN+rVV10's value. RPBE, without dispersion, has the opposite sign to r²SCAN+rVV10."}, {"quantity": "reverse barrier, out of an earlier well", "definition": "The energy of saddle 1 less that of intermediate 1. It's the largest such rise on the way back from the path's end. Intermediate 1 comes before the step's own change is complete, and from the path's end back to it the largest rise is only 0.06 eV in r²SCAN+rVV10.", "eV": {"r²SCAN+rVV10": 0.95, "HSE06-D3(BJ)": 0.85, "rev-vdW-DF2": 0.79, "RPBE": 0.38, "ωB97M-V": 0.96}, "agreement": "The slab's 4 methods with dispersion span 0.17 eV, or 18% of r²SCAN+rVV10's value.", "zero_point_term_to_add_eV": {"r²SCAN+rVV10": -0.02}}, {"quantity": "largest rise", "definition": "Each method's own largest rise from one state to a later one, between the reactants and the products, among the states that it calculated. In r²SCAN+rVV10 it's from intermediate 1 to the products apart.", "eV": {"r²SCAN+rVV10": 1.4, "HSE06-D3(BJ)": 1.19, "rev-vdW-DF2": 0.97, "RPBE": 2.09, "ωB97M-V": 1.55}, "agreement": "The slab's 4 methods with dispersion span 0.58 eV, or 41% of r²SCAN+rVV10's value."}, {"quantity": "adsorption energy", "definition": "The energy of intermediate 1 less that of the reactants apart. It's negative where the gas binds. The value includes a change in the gas, in which In169–O172 parted. Only places near the reacting sites were searched.", "eV": {"r²SCAN+rVV10": -2.37, "HSE06-D3(BJ)": -2.14, "rev-vdW-DF2": -1.73, "RPBE": 1.41, "ωB97M-V": -2.48}, "agreement": "The slab's 4 methods with dispersion agree on the sign, and span 0.75 eV, or 32% of r²SCAN+rVV10's value. RPBE, without dispersion, has the opposite sign to r²SCAN+rVV10."}, {"quantity": "reaction energy", "definition": "The energy of the products apart less that of the reactants apart. It's negative where the step releases energy. The surface after was relaxed from this path's end, and may not be in its lowest form.", "eV": {"r²SCAN+rVV10": -0.97, "HSE06-D3(BJ)": -0.95, "rev-vdW-DF2": -0.76, "RPBE": 0.89, "ωB97M-V": -0.93}, "agreement": "The slab's 4 methods with dispersion agree on the sign, and span 0.21 eV, or 22% of r²SCAN+rVV10's value. RPBE, without dispersion, has the opposite sign to r²SCAN+rVV10."}, {"quantity": "reaction energy to the lowest product found", "definition": "The same equation's energy, to the lowest product of a separate search over sites and conformers, which a learned potential proposed and DFT relaxed. No path to that product was calculated. This case's series take this value. Its route or site, before it relaxed: at an OH bonded to two Ga, with that group's own hydrogen, from a start that also touches an OH bonded to one Ga. In it O135 is bonded to Ga109, Ga127 and In169; O153 is bonded to H167, Ga125 and In169; In169 is bonded to O135, O204, O155, O176, O153, O172 and O200.", "eV": {"r²SCAN+rVV10": -1.33, "HSE06-D3(BJ)": -1.34, "rev-vdW-DF2": -0.98, "RPBE": 0.73, "ωB97M-V": -1.42}, "agreement": "The slab's 4 methods with dispersion agree on the sign, and span 0.44 eV, or 33% of r²SCAN+rVV10's value. RPBE, without dispersion, has the opposite sign to r²SCAN+rVV10."}, {"quantity": "reaction energy before anything leaves", "definition": "The energy of the path's end less that of the reactants apart.", "eV": {"r²SCAN+rVV10": -1.77, "HSE06-D3(BJ)": -1.57, "rev-vdW-DF2": -1.32, "RPBE": 1.78, "ωB97M-V": -1.82}, "agreement": "The slab's 4 methods with dispersion agree on the sign, and span 0.50 eV, or 28% of r²SCAN+rVV10's value. RPBE, without dispersion, has the opposite sign to r²SCAN+rVV10."}, {"quantity": "desorption energy of what leaves", "definition": "The energy of the products apart less that of the path's end. It includes the surface's relaxation afterwards, and no barrier to it was searched for.", "eV": {"r²SCAN+rVV10": 0.8, "HSE06-D3(BJ)": 0.61, "rev-vdW-DF2": 0.56, "RPBE": -0.89, "ωB97M-V": 0.89}, "agreement": "The slab's 4 methods with dispersion agree on the sign, and span 0.33 eV, or 41% of r²SCAN+rVV10's value. RPBE, without dispersion, has the opposite sign to r²SCAN+rVV10."}], "notes": ["No rate is given, since the barrier or the vibrations that were calculated don't support one."], "states": {"about": "All of these are r²SCAN+rVV10's, unless a key names another method. An atom's number is its place in the cell, and a bonded neighbour is any atom within about 1.3 times the sum of the covalent radii, which at a saddle can be a mere contact. Energies count from the surface before the step, with any arriving gas far away. An imaginary wavenumber is from DFT's curvature along a direction that the optimiser's model gave, so its size is a lower limit. Stiff vibrations are the harmonic ones above 1300 cm⁻¹, of the atoms around the reacting bonds alone. A slab's gap and edges are those of the whole thin slab at its k-points, surface states and underside included, so they aren't the material's own. Where a molecule has no bound empty level, its LUMO is a state of its box. The dipole is the whole cell's, and is positive where its positive end is on top.", "in_order": [{"state": "the surface before the step", "is": "a minimum", "lengths_Å": {"O134–H145": 0.98}, "stiff_vibrations_per_cm": [3547, 3765], "bonded_neighbours_Å": {"O134": "H145 0.98, Ga141 1.87, Ga124 1.96", "H145": "O134 0.98", "O160": "H165 0.97, Ga144 1.80"}, "bader_charges_e": {"O134": -1.3, "H145": 0.62, "O160": -1.25}, "gap_eV": {"r²SCAN+rVV10": 3.46, "HSE06-D3(BJ)": 4.69}, "band_edges_from_the_vacuum_eV": {"r²SCAN+rVV10": {"highest_filled": -6.92, "lowest_empty": -3.46}, "HSE06-D3(BJ)": {"highest_filled": -7.78, "lowest_empty": -3.09}}, "dipole_e_Å": -0.04}, {"state": "the arriving gas", "is": "a molecule of InC₁₅H₂₁O₆", "lengths_Å": {"In169–O172": 2.14, "In169–O176": 2.14}, "stiff_vibrations_per_cm": [1429, 1574], "bonded_neighbours_Å": {"In169": "O190 2.14, O200 2.14, O204 2.14, O186 2.14, O176 2.14, O172 2.14", "O172": "C171 1.27, In169 2.14", "O176": "C174 1.27, In169 2.14"}, "bader_charges_e": {"In169": 2.09, "O172": -1.23, "O176": -1.23}, "homo_lumo_gap_eV": {"r²SCAN+rVV10": 3.78, "HSE06-D3(BJ)": 4.6}}, {"state": "the adsorbed complex", "is": "a minimum off the path, the lowest that was found with the gas whole, which may lie at another site", "energy_eV": -1.52, "lengths_Å": {"In169–O172": 2.24, "In169–O176": 2.21, "In169–O155": 2.17, "O186–H147": 1.77}, "stiff_vibrations_per_cm": [1401, 1553, 3544, 3698], "bonded_neighbours_Å": {"H147": "O135 0.99", "O155": "H161 0.98, Ga127 1.89, In169 2.17", "In169": "O190 2.16, O155 2.17, O204 2.18, O200 2.19, O176 2.21, O172 2.24, O186 2.27", "O172": "C171 1.27, In169 2.24", "O176": "C174 1.28, In169 2.21", "O186": "C185 1.27, In169 2.27"}, "bader_charges_e": {"H147": 0.66, "O155": -1.28, "In169": 2.1, "O172": -1.24, "O176": -1.25, "O186": -1.24, "sum over the atoms from the gas": -0.05}, "gap_eV": {"r²SCAN+rVV10": 2.41, "HSE06-D3(BJ)": 3.23}, "dipole_e_Å": 0.27, "other_bonds_since_the_reactants": "O155–In169 formed"}, {"state": "the path's start", "is": "a minimum", "energy_eV": -1.48, "lengths_Å": {"H145–O172": 1.71, "In169–O160": 2.19, "O134–H145": 0.99, "In169–O172": 2.5, "In169–O176": 2.17}, "other_bonds_since_the_reactants": "O157–In169 formed"}, {"state": "saddle 1", "is": "a saddle", "energy_eV": -1.41, "lengths_Å": {"H145–O172": 1.63, "In169–O160": 2.21, "O134–H145": 0.99, "In169–O172": 3.27, "In169–O176": 2.15}, "angles_deg": {"O134–H145–O172": 166, "In169–O172–H145": 94, "O172–In169–O160": 59, "O176–In169–O160": 119}, "imaginary_wavenumber_per_cm": 38, "stiff_vibrations_per_cm": [1438, 1577, 3159, 3646], "bonded_neighbours_Å": {"O134": "H145 0.99, Ga141 1.86, Ga124 1.96", "H145": "O134 0.99", "O160": "H165 0.97, Ga144 1.84, In169 2.21", "In169": "O176 2.15, O204 2.16, O190 2.16, O160 2.21, O186 2.22, O157 2.28, O200 2.34", "O172": "C171 1.26", "O176": "C174 1.27, In169 2.15"}, "bader_charges_e": {"O134": -1.32, "H145": 0.65, "O160": -1.27, "In169": 2.12, "O172": -1.27, "O176": -1.25}, "gap_eV": {"r²SCAN+rVV10": 2.17, "HSE06-D3(BJ)": 2.98}, "dipole_e_Å": 0.21, "other_bonds_since_the_reactants": "O157–In169 formed"}, {"state": "intermediate 1", "is": "a minimum", "energy_eV": -2.37, "lengths_Å": {"H145–O172": 2.03, "In169–O160": 2.2, "O134–H145": 0.98, "In169–O172": 4.8, "In169–O176": 2.27}, "stiff_vibrations_per_cm": [1418, 1545, 3522, 3638], "bonded_neighbours_Å": {"O134": "H145 0.98, Ga141 1.86, Ga124 1.99", "H145": "O134 0.98", "O160": "H165 0.97, Ga144 1.85, In169 2.20", "In169": "O190 2.14, O204 2.16, O160 2.20, O157 2.20, O186 2.22, O176 2.27, O200 2.31", "O172": "C171 1.28, Ga126 2.04", "O176": "C174 1.27, In169 2.27"}, "bader_charges_e": {"O134": -1.31, "H145": 0.64, "O160": -1.27, "In169": 2.1, "O172": -1.25, "O176": -1.25}, "gap_eV": {"r²SCAN+rVV10": 2.79, "HSE06-D3(BJ)": 3.62}, "dipole_e_Å": 0.49, "other_bonds_since_the_reactants": "Ga126–O172 and O157–In169 formed"}, {"state": "saddle 2", "is": "a saddle", "energy_eV": -1.72, "lengths_Å": {"H145–O172": 1.08, "In169–O160": 2.2, "O134–H145": 1.5, "In169–O172": 4.77, "In169–O176": 2.28}, "angles_deg": {"O134–H145–O172": 158, "In169–O172–H145": 45, "O172–In169–O160": 50, "O176–In169–O160": 75}, "imaginary_wavenumber_per_cm": 113, "stiff_vibrations_per_cm": [1371, 1582, 2000, 3268], "bonded_neighbours_Å": {"O134": "Ga141 1.83, Ga124 1.93", "H145": "O172 1.08", "O160": "H165 0.99, Ga144 1.85, In169 2.20", "In169": "O190 2.16, O204 2.17, O186 2.19, O157 2.19, O160 2.20, O176 2.28, O200 2.30", "O172": "H145 1.08, C171 1.32, Ga126 2.35", "O176": "C174 1.25, In169 2.28"}, "bader_charges_e": {"O134": -1.32, "H145": 0.66, "O160": -1.27, "In169": 2.1, "O172": -1.25, "O176": -1.24}, "gap_eV": {"r²SCAN+rVV10": 2.97, "HSE06-D3(BJ)": 3.82}, "dipole_e_Å": 0.64, "other_bonds_since_the_reactants": "Ga126–O172 and O157–In169 formed"}, {"state": "the path's end", "is": "a minimum", "energy_eV": -1.77, "lengths_Å": {"H145–O172": 1.0, "In169–O160": 2.18, "O134–H145": 2.54, "In169–O172": 4.66, "In169–O176": 2.44}, "stiff_vibrations_per_cm": [1307, 1324, 1498, 1551, 2803, 3034], "bonded_neighbours_Å": {"O134": "Ga141 1.81, Ga124 1.89", "H145": "O172 1.00", "O160": "H165 1.01, Ga144 1.85, In169 2.18", "In169": "O204 2.16, O190 2.16, O157 2.16, O160 2.18, O186 2.21, O200 2.27, O176 2.44", "O172": "H145 1.00, C171 1.33", "O176": "C174 1.26, In169 2.44"}, "bader_charges_e": {"O134": -1.32, "H145": 0.66, "O160": -1.28, "In169": 2.09, "O172": -1.22, "O176": -1.23}, "gap_eV": {"r²SCAN+rVV10": 3.04, "HSE06-D3(BJ)": 3.9}, "dipole_e_Å": 0.73, "other_bonds_since_the_reactants": "O157–In169 formed"}, {"state": "the surface after the step", "is": "a minimum", "lengths_Å": {"In169–O160": 2.19}, "stiff_vibrations_per_cm": [1350, 2741], "bonded_neighbours_Å": {"O134": "Ga141 1.79, Ga124 1.87", "O160": "H165 1.02, Ga144 1.85, In169 2.19", "In169": "O190 2.12, O200 2.13, O157 2.14, O204 2.15, O186 2.17, O160 2.19"}, "bader_charges_e": {"O134": -1.31, "O160": -1.3, "In169": 2.07}, "gap_eV": {"r²SCAN+rVV10": 3.03, "HSE06-D3(BJ)": 3.88}, "band_edges_from_the_vacuum_eV": {"r²SCAN+rVV10": {"highest_filled": -6.14, "lowest_empty": -3.1}, "HSE06-D3(BJ)": {"highest_filled": -6.61, "lowest_empty": -2.73}}, "dipole_e_Å": 0.23, "other_bonds_since_the_reactants": "O157–In169 formed"}, {"state": "the leaving gas", "is": "a molecule of C₅H₈O₂", "lengths_Å": {"H145–O172": 1.04}, "stiff_vibrations_per_cm": [1332, 1549, 1636, 2509], "bonded_neighbours_Å": {"H145": "O172 1.04", "O172": "H145 1.04, C171 1.31", "O176": "C174 1.25"}, "bader_charges_e": {"H145": 0.65, "O172": -1.2, "O176": -1.2}, "homo_lumo_gap_eV": {"r²SCAN+rVV10": 4.03, "HSE06-D3(BJ)": 4.89}}]}, "structures": {"about": "Positions in Å of the reacting groups and the atoms that hold them, with the vacuum along +z. The slab is periodic in its plane, so two bonded atoms may be printed a cell apart. The minima and saddles are r²SCAN+rVV10's.", "the path's start": "Ga124 7.21 1.90 14.22; Ga126 8.99 3.98 15.51; O134 5.82 2.11 15.59; Ga141 4.27 1.09 15.80; Ga144 7.31 -1.09 15.71; H145 6.15 2.34 16.50; O157 4.43 0.29 17.41; O160 7.34 0.02 17.15; H165 7.46 0.96 16.95; In169 6.11 -0.15 18.97; C170 7.14 4.42 18.66; C171 6.31 3.21 18.99; O172 6.39 2.22 18.19; C173 5.52 3.23 20.14; C174 4.70 2.17 20.57; C175 3.76 2.41 21.73; O176 4.66 1.01 20.08; H177 8.17 4.23 18.97; H178 6.79 5.32 19.16; H179 7.13 4.60 17.58; H180 5.48 4.15 20.70; H181 4.03 1.73 22.54; H182 3.78 3.43 22.09; H183 2.75 2.14 21.41; C184 4.44 -4.30 18.21; C185 5.01 -3.14 18.98; O186 5.13 -2.04 18.33; C187 5.33 -3.34 20.32; C188 5.78 -2.35 21.21; C189 6.07 -2.73 22.64; O190 5.97 -1.13 20.92; H191 4.70 -4.18 17.15; H192 4.83 -5.26 18.55; H193 3.35 -4.30 18.31; H194 5.18 -4.33 20.72; H195 5.83 -3.76 22.86; H196 7.13 -2.55 22.83; H197 5.51 -2.07 23.30; C198 9.46 -3.43 19.53; C199 8.75 -2.10 19.60; O200 7.78 -1.93 18.81; C201 9.23 -1.13 20.50; C202 8.78 0.19 20.62; C203 9.48 1.11 21.58; O204 7.83 0.73 19.97; H205 10.24 -3.53 20.28; H206 8.73 -4.23 19.63; H207 9.91 -3.54 18.54; H208 10.08 -1.41 21.12; H209 10.29 0.62 22.11; H210 8.75 1.51 22.29; H211 9.88 1.96 21.02", "saddle 1": "Ga124 7.21 1.90 14.21; Ga126 8.97 3.98 15.52; O134 5.83 2.10 15.59; Ga141 4.28 1.09 15.80; Ga144 7.30 -1.06 15.75; H145 6.16 2.47 16.45; O157 4.41 0.19 17.36; O160 7.28 0.02 17.24; H165 7.36 0.98 17.07; In169 5.95 -0.31 18.97; C170 7.41 4.84 18.76; C171 6.60 3.57 18.92; O172 6.66 2.72 17.98; C173 5.86 3.43 20.10; C174 5.02 2.36 20.44; C175 4.25 2.42 21.73; O176 4.81 1.34 19.73; H177 8.47 4.62 18.92; H178 7.13 5.61 19.48; H179 7.30 5.24 17.75; H180 5.91 4.25 20.81; H181 4.49 1.53 22.32; H182 4.45 3.32 22.31; H183 3.18 2.37 21.51; C184 4.41 -4.48 18.24; C185 4.80 -3.25 19.00; O186 4.97 -2.19 18.31; C187 4.92 -3.35 20.39; C188 5.21 -2.29 21.26; C189 5.25 -2.56 22.74; O190 5.44 -1.09 20.92; H191 4.63 -4.35 17.19; H192 4.95 -5.36 18.59; H193 3.33 -4.66 18.36; H194 4.75 -4.32 20.82; H195 4.97 -3.58 23.00; H196 6.26 -2.35 23.10; H197 4.59 -1.85 23.25; C198 9.58 -3.20 19.13; C199 8.72 -2.00 19.40; O200 7.54 -2.03 18.93; C201 9.30 -0.93 20.10; C202 8.70 0.31 20.38; C203 9.49 1.35 21.13; O204 7.53 0.67 20.06; H205 10.46 -3.25 19.78; H206 8.99 -4.11 19.22; H207 9.93 -3.16 18.09; H208 10.32 -1.06 20.43; H209 10.52 1.03 21.33; H210 8.99 1.56 22.08; H211 9.49 2.28 20.56", "saddle 2": "Ga124 7.16 1.89 14.30; Ga126 8.90 3.98 15.58; O134 5.97 2.05 15.81; Ga141 4.37 1.16 15.79; Ga144 7.30 -1.11 15.72; H145 6.58 2.97 16.82; O157 4.25 0.12 17.30; O160 7.15 -0.01 17.21; H165 6.86 0.87 16.85; In169 5.71 -0.50 18.80; C170 7.75 5.66 18.47; C171 7.02 4.37 18.35; O172 7.22 3.74 17.21; C173 6.22 3.97 19.40; C174 5.60 2.70 19.56; C175 4.70 2.48 20.74; O176 5.81 1.78 18.75; H177 8.81 5.54 18.25; H178 7.64 6.08 19.47; H179 7.36 6.37 17.73; H180 6.09 4.69 20.19; H181 5.10 1.67 21.34; H182 4.58 3.38 21.34; H183 3.73 2.14 20.37; C184 4.30 -4.71 18.50; C185 4.20 -3.25 18.82; O186 5.00 -2.48 18.19; C187 3.28 -2.82 19.78; C188 3.15 -1.51 20.26; C189 1.95 -1.16 21.10; O190 3.95 -0.55 20.04; H191 4.40 -4.86 17.42; H192 5.23 -5.09 18.93; H193 3.45 -5.28 18.87; H194 2.58 -3.55 20.15; H195 1.39 -2.03 21.42; H196 2.27 -0.57 21.97; H197 1.30 -0.53 20.49; C198 9.68 -2.73 19.00; C199 8.59 -1.79 19.42; O200 7.43 -2.03 18.95; C201 8.89 -0.74 20.30; C202 7.93 0.08 20.89; C203 8.35 1.10 21.91; O204 6.68 0.03 20.67; H205 10.65 -2.46 19.42; H206 9.41 -3.74 19.31; H207 9.74 -2.74 17.91; H208 9.92 -0.61 20.59; H209 9.42 1.07 22.13; H210 7.79 0.94 22.83; H211 8.09 2.10 21.54", "the path's end": "Ga124 7.13 1.91 14.31; Ga126 8.97 3.99 15.55; O134 5.92 1.98 15.76; Ga141 4.33 1.13 15.77; Ga144 7.30 -1.08 15.73; H145 7.07 2.90 17.82; O157 4.21 0.24 17.37; O160 7.09 0.07 17.16; H165 6.73 0.91 16.72; In169 5.72 -0.39 18.79; C170 7.82 5.90 18.72; C171 7.17 4.57 18.71; O172 7.59 3.76 17.74; C173 6.20 4.19 19.60; C174 5.56 2.92 19.54; C175 4.39 2.63 20.41; O176 5.98 2.04 18.74; H177 8.89 5.82 18.52; H178 7.65 6.41 19.66; H179 7.39 6.50 17.91; H180 5.86 4.92 20.32; H181 4.62 1.78 21.04; H182 4.10 3.49 21.01; H183 3.56 2.33 19.77; C184 4.31 -4.62 18.47; C185 4.22 -3.17 18.81; O186 5.02 -2.40 18.19; C187 3.31 -2.75 19.78; C188 3.19 -1.45 20.29; C189 2.01 -1.11 21.15; O190 4.00 -0.49 20.08; H191 4.45 -4.76 17.39; H192 5.21 -5.03 18.93; H193 3.44 -5.19 18.79; H194 2.60 -3.49 20.14; H195 1.47 -1.99 21.49; H196 2.33 -0.52 22.01; H197 1.34 -0.49 20.56; C198 9.66 -2.58 19.09; C199 8.57 -1.62 19.47; O200 7.42 -1.89 19.00; C201 8.86 -0.54 20.31; C202 7.90 0.30 20.87; C203 8.31 1.35 21.87; O204 6.65 0.25 20.63; H205 10.63 -2.31 19.50; H206 9.37 -3.58 19.43; H207 9.72 -2.63 18.00; H208 9.89 -0.40 20.61; H209 9.38 1.33 22.08; H210 7.76 1.20 22.79; H211 8.04 2.33 21.48"}, "notes_on_the_results": {"doubts": ["In saddle 1 the molecule comes within 2.4 Å of its periodic image, so the values are those of a crowded layer.", "At saddle 1 none of the step's own bonds is clearly forming or breaking: each is either well beyond a bond's length or little changed by the unstable mode, in which O172 moves most. So it's either a very loose saddle or that of another motion on the way, such as a group's turning. Values that rest on it are this path's, and a better path may lie lower."]}, "run_times": ["search for the step's paths with the learned potential PET-MAD and D3(BJ) (211 atoms): 13,094 s on 16 vCPUs (AMD EPYC).", "first guesses at the step's saddles with the learned potential PET-MAD and D3(BJ) (211 atoms): 1,086 s on 16 vCPUs (AMD EPYC).", "searches for saddles and their ends with a learned potential, and not DFT, 3 runs (211 atoms): 54 to 540 s each on one shared H100.", "turning groups about their bonds, with no energies: 6 s on 4 vCPUs (AMD EPYC).", "relaxations with a learned potential, and not DFT, 2 runs (196 to 211 atoms): 76 to 94 s each on one shared H100.", "checks of the proposed structures with the learned potential PET-MAD and D3(BJ), 2 runs (211 atoms): 123 to 646 s each on 8 vCPUs (Intel Xeon).", "r²SCAN+rVV10 relaxation in our DFT code, with the learned potential PET-MAD choosing the steps, 11 runs (168 to 211 atoms): 45 to 324 s each on 16 vCPUs (AMD EPYC, Intel Xeon).", "r²SCAN+rVV10 single point in our DFT code, with a search for lower electronic states, 16 runs (168 to 211 atoms): 78 to 495 s each on 16 vCPUs (AMD EPYC, Intel Xeon).", "r²SCAN+rVV10 relaxation of a molecule in our DFT code, with the learned potential PET-MAD choosing the steps (43 atoms): 58 s on 16 vCPUs (AMD EPYC).", "r²SCAN+rVV10 single point of a molecule in our DFT code, with a search for lower electronic states (43 atoms): 44 s on 16 vCPUs (AMD EPYC).", "r²SCAN+rVV10 search for saddles and their ends in our DFT code, with the learned potential PET-MAD choosing the steps, 3 runs (211 atoms): 1,632 to 8,558 s each on 16 vCPUs (AMD EPYC, Intel Xeon).", "search for the lowest product with the learned potential PET-MAD and D3(BJ) (211 atoms): 1,783 s on 16 vCPUs (AMD EPYC).", "r²SCAN+rVV10 relaxation of a molecule in our DFT code, with the learned potential PET-MAD choosing the steps, 2 runs (15 atoms): 68 to 84 s each on 8 vCPUs (Intel Xeon).", "r²SCAN+rVV10 single point of a molecule in our DFT code, with a search for lower electronic states, 2 runs (15 atoms): 90 to 107 s each on 8 vCPUs (Intel Xeon).", "rev-vdW-DF2 single point in our DFT code, with a search for lower electronic states, 2 runs (168 to 196 atoms): 69 to 72 s each on 16 vCPUs (AMD EPYC).", "RPBE single point in our DFT code, with a search for lower electronic states, 2 runs (168 to 196 atoms): 55 to 150 s each on 16 vCPUs (AMD EPYC, Intel Xeon).", "HSE06-D3(BJ) single point in our DFT code, with a search for lower electronic states (196 atoms): 23 s on one H100.", "ωB97M-V single point in our DFT code, with a search for lower electronic states (196 atoms): 40 s on one H100.", "rev-vdW-DF2 single point of a molecule in our DFT code, with a search for lower electronic states (43 atoms): 54 s on 16 vCPUs (Intel Xeon).", "RPBE single point of a molecule in our DFT code, with a search for lower electronic states (43 atoms): 48 s on 16 vCPUs (Intel Xeon).", "HSE06-D3(BJ) single point of a molecule in our DFT code, with a search for lower electronic states (43 atoms): 149 s on 16 vCPUs (Intel Xeon).", "ωB97M-V single point of a molecule in our DFT code, with a search for lower electronic states (43 atoms): 689 s on 16 vCPUs (Intel Xeon).", "rev-vdW-DF2 single point of a molecule in our DFT code, with a search for lower electronic states (15 atoms): 45 s on 8 vCPUs (Intel Xeon).", "RPBE single point of a molecule in our DFT code, with a search for lower electronic states (15 atoms): 13 s on 8 vCPUs (AMD EPYC 9755).", "HSE06-D3(BJ) single point of a molecule in our DFT code, with a search for lower electronic states (15 atoms): 55 s on 8 vCPUs (Intel Xeon).", "ωB97M-V single point of a molecule in our DFT code, with a search for lower electronic states (15 atoms): 147 s on 8 vCPUs (AMD EPYC 9755).", "HSE06-D3(BJ) single point in our DFT code, with a search for lower electronic states (168 atoms): 19 s on one H200.", "ωB97M-V single point in our DFT code, with a search for lower electronic states (168 atoms): 32 s on one H200.", "rev-vdW-DF2 single points on 6 structures in our DFT code, with a search for lower electronic states (211 atoms): 554 s on 16 vCPUs (Intel Xeon).", "RPBE single points on 6 structures in our DFT code, with a search for lower electronic states (211 atoms): 703 s on 16 vCPUs (Intel Xeon).", "HSE06-D3(BJ) single points on 6 structures in our DFT code, with a search for lower electronic states (211 atoms): 110 s on one H100.", "ωB97M-V single points on 6 structures in our DFT code, with a search for lower electronic states (211 atoms): 294 s on one H100.", "r²SCAN+rVV10 force constants by finite differences in our DFT code, 8 runs (43 to 211 atoms): 601 to 3,871 s each on 16 vCPUs (AMD EPYC, AMD EPYC 9755, Intel Xeon, Intel Xeon 6975P-C).", "r²SCAN+rVV10 force constants by finite differences in our DFT code (15 atoms): 205 s on 8 vCPUs (Intel Xeon)."]}